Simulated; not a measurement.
{"material": "amorphous SiO₂/largely crystalline HfO₂ with an oxide layer of 50% Ge and 50% La, at 3.6×10¹⁴ cations/cm²", "family": "thinner and thicker dipole layers between amorphous silica and largely crystalline hafnia", "design": {"dopant": "La", "codopant": "Ge", "share": 50, "cations": 4}, "added_cations_1e14_per_cm2": {"Ge": 1.81, "La": 1.81}, "method": "Learned potentials made this structure. NEP89 quenched the two films, and PET-MAD relaxed them, and then, with every mass set to 25 u, melted the middle of the stack at 5000 K, held it at 3200 K for 4.5 ps, cooled it to 1400 K in 9 ps and then to 100 K, and relaxed it. r²SCAN at 500 eV (PAW, Γ point, dipole correction) then relaxed it for up to 12 steps, towards 0.12 eV/Å. Atoms tagged 0 stayed where the potentials put them, and those tagged 2 moved as one body. The undoped stacks' and crystalline oxides' values were calculated beforehand in the DFT code, with the same PAW files. A threshold shift is the vacuum step of a blank, which is the same stack with a layer of HfO₂, less this stack's. The blank's layer has as many cations as this one. What HSE06 adds to the blank is taken from a blank with eight. No cell was tested for whether bonds still join the silica to the hafnia.", "check_against_measurements": "At this dose the method failed its check. With La, Al and Y, mean shifts from the blank were 0.165 V off, where predicting no shift gives 0.166, though the three came out in the measured order. From the stack with no layer, which wasn't the check's zero, they were 0.05 V off. The measured values were interpolated or scaled from other doses, and the other elements and quantities are unchecked at this one. No measured shift was compared for Ge. Measured with La alone, in other stacks: −55 mV for each 10¹⁴/cm² (Suarez-Segovia et al., IEEE Electron Device Letters), and −0.35 V from a cap of unknown dose (Sato et al., VLSI Symposium 2008).", "limits": "There is no silicon channel, gate metal or fixed charge, and the layer was put at the interface by hand. The potentials have no explicit long-range electrostatics. PET-MAD's energies favour large dipoles more than r²SCAN's do, so it probably exaggerates differences between layers. The slab's free faces can set its gap. The melt's height is fixed by an assumed volume for each oxide, which the added thickness mostly repeats.", "note": "This is one small glass. Its step scatters from glass to glass by 0.6 to 1.2 V, depending on the layer, so only the mean of many is a prediction. A state's shares are as the DFT code divides it among the atoms, and another division would give other shares.", "zero_of_the_shifts": "The blank only adds HfO₂ to HfO₂, which should shift nothing, yet its vacuum step lies 0.21 ± 0.05 V from that of the stack with no layer, for an unknown cause. So the zero of these shifts is unsure by about that much, and those from the blank were mostly more negative than the measured ones.", "threshold_shift_of_all_cells_V": {"mean": -0.225, "standard_error": 0.069, "cells": 127, "mean_from_the_stack_with_no_layer": -0.007}, "r2SCAN": {"vacuum_step_hafnia_less_silica_eV": -0.836, "slab_gap_eV": 4.175, "highest_filled_state_shares": {"Si": 0.0, "O": 0.94, "Hf": 0.05, "Ge": 0.0, "La": 0.01}, "lowest_empty_state_shares": {"Si": 0.01, "O": 0.52, "Hf": 0.33, "Ge": 0.12, "La": 0.02}, "threshold_shift_V": -0.346, "largest_force_left_eV_per_angstrom": 0.196, "dopants": {"Ge": {"effective_coordination_number": 3.97, "oxygen_bond_angstrom": 1.758, "share_of_its_oxygens_on_Si": 0.12, "share_of_its_oxygens_on_Hf": 0.75}, "La": {"effective_coordination_number": 5.06, "oxygen_bond_angstrom": 2.399, "share_of_its_oxygens_on_Si": 0.11, "share_of_its_oxygens_on_Hf": 0.78}}, "Si_O_Si_bridges": 46, "oxygens_on_one_Si": 4, "O_O_bonds": 0}, "structure_from_the_learned_potentials": {"cell_angstrom": [10.5, 10.5, 28.0], "elements": "Si Si O O O Si O Si Si O O Si O O Si O O O O O O Si O O Si Si Si Si O O O Si O O O O Si O Si O O O O O Si O O O Si O O Si O Si O O Si O O O Si O Si O O O O O Si O Si O O O O Hf O Hf O Hf O O Hf O Hf Hf O O Hf O O O Hf O Hf O Hf O O O Hf O Hf O Hf Hf O Hf O O O O O O O O O O O O Hf O O O O Hf Hf O O Hf O O O Hf Hf Hf O Hf O O Hf O O O O O Ge O La O O O O La Ge", "tags": "01101100010001111011011010111101100111011111110010010011101000001100010021211111222212222112121221111122111221211121212122121212122221222111221111111111111", "positions_angstrom": [[5.265, 9.789, 6.156], [7.504, 5.8, 9.141], [1.253, 6.006, 13.373], [4.364, 3.748, 6.561], [8.623, 5.459, 10.268], [2.598, 5.152, 13.775], [2.082, 4.79, 7.212], [4.171, 7.804, 8.17], [0.012, 1.104, 6.883], [3.81, 9.788, 11.881], [4.382, 6.175, 7.889], [0.307, 8.926, 5.892], [2.952, 1.602, 7.366], [9.92, 1.683, 12.679], [9.117, 8.41, 11.326], [7.923, 3.33, 13.12], [6.522, 5.372, 12.126], [5.263, 8.869, 7.534], [10.078, 3.857, 11.508], [9.199, 9.958, 11.756], [6.665, 4.502, 8.682], [3.856, 8.245, 11.307], [1.782, 2.923, 9.12], [0.81, 10.486, 5.995], [10.347, 0.173, 12.636], [8.231, 9.89, 6.129], [1.106, 6.782, 11.97], [6.494, 6.873, 11.533], [2.914, 4.405, 12.352], [1.294, 0.026, 11.925], [0.596, 0.721, 8.382], [6.681, 3.766, 12.204], [10.168, 3.707, 14.28], [3.448, 6.298, 5.521], [4.139, 8.991, 5.23], [7.748, 7.799, 11.909], [2.75, 0.439, 11.405], [6.886, 3.042, 10.748], [2.056, 1.378, 8.7], [2.469, 7.589, 11.724], [9.286, 8.249, 9.727], [2.394, 0.757, 14.795], [6.457, 6.781, 9.904], [5.291, 3.151, 12.787], [10.132, 4.873, 10.254], [3.266, 1.859, 11.912], [1.498, 8.148, 5.101], [10.365, 4.466, 8.688], [9.55, 3.204, 12.887], [6.758, 9.815, 5.47], [2.825, 8.132, 7.311], [5.831, 3.438, 9.571], [8.307, 6.558, 7.981], [2.994, 7.885, 5.704], [3.996, 8.156, 9.716], [2.791, 0.47, 9.79], [3.949, 3.317, 11.851], [8.932, 0.849, 6.52], [10.34, 7.75, 12.143], [9.318, 9.075, 5.203], [3.603, 5.219, 6.781], [0.397, 2.699, 6.773], [4.455, 2.186, 7.168], [5.073, 0.924, 6.331], [4.486, 3.858, 10.4], [0.81, 5.909, 10.633], [5.297, 2.321, 8.567], [10.45, 8.149, 7.31], [1.056, 3.74, 7.882], [5.148, 7.613, 12.028], [9.045, 8.014, 8.14], [8.076, 9.159, 7.562], [2.214, 5.694, 22.839], [4.248, 9.888, 17.202], [9.209, 5.694, 22.836], [8.544, 6.866, 16.049], [2.03, 6.859, 18.63], [3.914, 5.877, 18.804], [2.359, 4.108, 14.929], [7.431, 4.824, 18.308], [9.202, 2.884, 22.895], [2.208, 0.443, 22.845], [0.46, 1.735, 22.473], [0.464, 0.482, 20.89], [6.502, 2.476, 15.549], [9.216, 9.573, 21.376], [9.214, 0.445, 22.847], [0.459, 3.208, 21.087], [3.961, 6.984, 22.472], [4.266, 5.415, 16.894], [5.837, 9.96, 19.303], [5.711, 8.134, 22.899], [7.076, 1.222, 18.84], [5.707, 0.443, 22.832], [0.897, 8.441, 18.129], [7.469, 0.476, 20.889], [2.212, 4.321, 21.368], [9.186, 4.623, 19.249], [0.707, 3.926, 17.266], [1.33, 9.122, 16.359], [5.846, 8.674, 17.638], [7.152, 10.481, 17.22], [9.206, 4.319, 21.37], [7.447, 5.73, 20.89], [0.561, 5.33, 18.676], [3.841, 0.488, 18.806], [4.856, 7.548, 18.798], [5.704, 4.324, 21.372], [2.214, 2.886, 22.896], [4.742, 1.78, 15.867], [2.211, 8.136, 22.898], [10.355, 10.145, 14.173], [2.126, 9.695, 19.251], [2.257, 1.671, 18.457], [7.466, 8.454, 21.087], [10.169, 6.86, 17.582], [5.706, 5.692, 22.85], [9.086, 1.812, 18.88], [3.949, 0.474, 20.884], [6.007, 4.249, 15.149], [5.712, 9.565, 21.368], [5.704, 2.884, 22.896], [2.349, 4.448, 19.241], [3.962, 8.45, 21.079], [8.521, 1.643, 15.53], [3.956, 1.734, 22.466], [9.788, 3.173, 16.118], [3.958, 3.198, 21.071], [5.658, 4.688, 19.22], [7.46, 6.983, 22.474], [0.464, 8.454, 21.077], [0.466, 5.731, 20.885], [7.454, 3.204, 21.077], [0.317, 0.955, 18.803], [0.464, 6.988, 22.468], [2.213, 9.572, 21.37], [3.965, 5.727, 20.888], [5.362, 6.132, 15.282], [5.217, 1.912, 18.802], [5.4, 8.143, 15.747], [7.457, 1.737, 22.468], [9.216, 8.134, 22.899], [9.924, 9.646, 18.852], [7.293, 6.536, 14.663], [6.644, 0.369, 14.537], [3.834, 6.163, 14.064], [7.968, 10.429, 15.602], [7.131, 2.945, 17.465], [4.393, 10.151, 14.845], [0.285, 1.224, 16.643], [7.152, 6.751, 17.484], [8.68, 8.877, 15.803], [8.67, 4.802, 16.504], [3.101, 3.209, 16.78], [0.984, 0.081, 15.47]]}, "structure_after_r2SCAN": {"cell_angstrom": [10.5, 10.5, 28.0], "elements": "Si Si O O O Si O Si Si O O Si O O Si O O O O O O Si O O Si Si Si Si O O O Si O O O O Si O Si O O O O O Si O O O Si O O Si O Si O O Si O O O Si O Si O O O O O Si O Si O O O O Hf O Hf O Hf O O Hf O Hf Hf O O Hf O O O Hf O Hf O Hf O O O Hf O Hf O Hf Hf O Hf O O O O O O O O O O O O Hf O O O O Hf Hf O O Hf O O O Hf Hf Hf O Hf O O Hf O O O O O Ge O La O O O O La Ge", "tags": "01101100010001111011011010111101100111011111110010010011101000001100010021211111222212222112121221111122111221211121212122121212122221222111221111111111111", "positions_angstrom": [[5.265, 9.789, 6.156], [7.53, 5.782, 9.151], [1.317, 6.071, 13.374], [4.364, 3.748, 6.561], [8.651, 5.427, 10.27], [2.646, 5.18, 13.739], [2.082, 4.79, 7.212], [4.171, 7.804, 8.17], [0.012, 1.104, 6.883], [3.87, 9.833, 11.847], [4.382, 6.175, 7.889], [0.307, 8.926, 5.892], [2.952, 1.602, 7.366], [10.006, 1.731, 12.658], [9.134, 8.438, 11.336], [7.963, 3.345, 13.086], [6.578, 5.402, 12.154], [5.263, 8.869, 7.534], [10.154, 3.984, 11.663], [9.266, 9.976, 11.798], [6.665, 4.502, 8.682], [3.881, 8.287, 11.3], [1.782, 2.922, 9.117], [0.81, 10.486, 5.995], [10.426, 0.216, 12.648], [8.231, 9.89, 6.129], [1.14, 6.807, 11.948], [6.516, 6.89, 11.535], [2.959, 4.52, 12.274], [1.362, 0.066, 11.924], [0.596, 0.721, 8.382], [6.716, 3.782, 12.205], [10.058, 3.552, 14.511], [3.448, 6.298, 5.521], [4.139, 8.991, 5.23], [7.752, 7.844, 11.92], [2.811, 0.485, 11.393], [6.878, 3.045, 10.744], [2.056, 1.378, 8.7], [2.479, 7.664, 11.724], [9.273, 8.276, 9.729], [2.571, 0.84, 14.958], [6.493, 6.776, 9.911], [5.286, 3.24, 12.752], [10.173, 4.872, 10.294], [3.265, 1.94, 11.856], [1.498, 8.148, 5.101], [10.365, 4.466, 8.688], [9.586, 3.223, 13.0], [6.758, 9.815, 5.47], [2.825, 8.132, 7.311], [5.835, 3.442, 9.566], [8.307, 6.558, 7.981], [2.994, 7.885, 5.704], [4.006, 8.166, 9.708], [2.818, 0.481, 9.774], [3.966, 3.39, 11.806], [8.932, 0.849, 6.52], [10.342, 7.728, 12.124], [9.318, 9.075, 5.203], [3.603, 5.219, 6.781], [0.397, 2.699, 6.773], [4.455, 2.186, 7.168], [5.073, 0.924, 6.331], [4.486, 3.906, 10.344], [0.856, 5.937, 10.601], [5.297, 2.321, 8.567], [10.45, 8.149, 7.31], [1.056, 3.74, 7.882], [5.154, 7.612, 12.012], [9.045, 8.014, 8.14], [8.076, 9.159, 7.562], [2.44, 5.468, 22.948], [4.357, 9.479, 17.494], [9.436, 5.468, 22.944], [8.71, 6.713, 16.177], [2.286, 6.696, 18.702], [4.1, 5.592, 18.907], [2.367, 4.066, 14.81], [7.668, 4.781, 18.557], [9.429, 2.658, 23.004], [2.434, 0.217, 22.954], [0.687, 1.509, 22.582], [0.69, 0.256, 20.998], [6.425, 2.1, 16.016], [9.442, 9.347, 21.484], [9.44, 0.219, 22.956], [0.686, 2.982, 21.196], [4.188, 6.758, 22.58], [4.312, 5.161, 16.975], [6.095, 9.714, 19.422], [5.937, 7.907, 23.007], [7.443, 0.96, 19.031], [5.933, 0.217, 22.94], [1.284, 8.3, 18.056], [7.695, 0.25, 20.998], [2.438, 4.095, 21.477], [9.438, 4.471, 19.39], [0.723, 3.768, 17.336], [1.665, 9.108, 16.264], [6.051, 8.37, 17.868], [7.364, 10.25, 17.356], [9.433, 4.093, 21.478], [7.674, 5.504, 20.998], [0.764, 5.196, 18.741], [4.178, 0.463, 18.85], [5.158, 7.195, 19.027], [5.93, 4.097, 21.481], [2.44, 2.66, 23.005], [4.746, 1.399, 16.75], [2.438, 7.91, 23.006], [10.527, 10.171, 14.178], [2.355, 9.579, 19.323], [2.508, 1.539, 18.564], [7.692, 8.228, 21.195], [10.484, 6.742, 17.538], [5.933, 5.465, 22.959], [9.411, 1.589, 19.102], [4.176, 0.248, 20.993], [5.843, 3.759, 15.341], [5.938, 9.339, 21.477], [5.93, 2.658, 23.005], [2.498, 4.256, 19.324], [4.189, 8.224, 21.187], [8.493, 1.417, 15.531], [4.182, 1.508, 22.574], [9.648, 2.974, 16.369], [4.185, 2.972, 21.179], [5.869, 4.466, 19.309], [7.687, 6.757, 22.582], [0.69, 8.228, 21.185], [0.692, 5.505, 20.993], [7.68, 2.978, 21.186], [0.646, 0.728, 18.932], [0.69, 6.761, 22.576], [2.439, 9.346, 21.479], [4.192, 5.501, 20.996], [5.409, 5.797, 15.373], [5.693, 1.735, 19.242], [5.475, 7.763, 15.993], [7.683, 1.511, 22.576], [9.443, 7.908, 23.008], [10.277, 9.419, 18.753], [7.35, 6.16, 14.934], [6.424, 0.17, 14.88], [3.917, 6.122, 14.125], [7.964, 10.219, 15.663], [7.564, 2.747, 17.611], [4.279, 9.716, 15.25], [0.395, 1.13, 16.734], [7.526, 6.744, 17.787], [8.714, 8.684, 15.63], [8.749, 4.735, 16.747], [2.96, 3.006, 16.637], [1.111, 0.1, 15.494]]}, "run_times": ["melt and quench of 2 cells with the learned potential PET-MAD, 64 runs (155 atoms): 2,180 to 5,433 s each on 4 vCPUs (AMD EPYC, Intel Xeon).", "r²SCAN relaxation, 128 runs (155 atoms): 104 to 811 s each on 16 vCPUs (AMD EPYC, Intel Xeon).", "HSE06 single point, 4 runs (155 atoms): 494 to 588 s each on 16 vCPUs (AMD EPYC)."]}